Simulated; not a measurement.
{"material": "amorphous SiO₂/largely crystalline HfO₂ with an oxide layer of 50% Mg and 50% U", "family": "dipole layers between amorphous silica and largely crystalline hafnia", "design": {"dopant": "U", "codopant": "Mg", "share": 50}, "added_cations_1e14_per_cm2": {"Mg": 3.63, "U": 3.63}, "method": "Learned potentials made this structure. NEP89 quenched the two films, and PET-MAD relaxed them, and then, with every mass set to 25 u, melted the middle of the stack at 5000 K, held it at 3200 K for 4.5 ps, cooled it to 1400 K in 9 ps and then to 100 K, and relaxed it. r²SCAN at 500 eV (PAW, Γ point, dipole correction) then relaxed it for up to 12 steps, towards 0.12 eV/Å. Atoms tagged 0 stayed where the potentials put them, and those tagged 2 moved as one body. The undoped stacks' and crystalline oxides' values were calculated beforehand in the DFT code, with the same PAW files. A threshold shift is the vacuum step of a blank, which is the same stack with a layer of HfO₂, less this stack's.", "check_against_measurements": "This method missed its check: for six elements, differences between mean shifts were 0.32 V off, where 0.25 was allowed and predicting no change gives 0.44. That supports a large change's direction, and not its size. The other quantities are unchecked. No measured shift was compared for U.", "limits": "There is no silicon channel, gate metal or fixed charge, and the layer was put at the interface by hand. The potentials have no explicit long-range electrostatics. PET-MAD's energies favour large dipoles more than r²SCAN's do, so it probably exaggerates differences between layers. The slab's free faces can set its gap. The melt's height is fixed by an assumed volume for each oxide, which the added thickness mostly repeats.", "note": "This is one small glass. Its step scatters from glass to glass by 0.6 to 1.2 V, depending on the layer, so only the mean of many is a prediction. A state's shares are as the DFT code divides it among the atoms, and another division would give other shares.", "zero_of_the_shifts": "The blank only adds HfO₂ to HfO₂, which should shift nothing, yet its vacuum step lies 0.26 ± 0.05 V from that of the stack with no layer, for an unknown cause. So the zero of these shifts is unsure by about that much, and those from the blank were mostly more negative than the measured ones.", "threshold_shift_of_all_cells_V": {"mean": -0.366, "standard_error": 0.068, "cells": 126, "mean_from_the_stack_with_no_layer": -0.092}, "r2SCAN": {"vacuum_step_hafnia_less_silica_eV": -0.008, "slab_gap_eV": 0.973, "highest_filled_state_shares": {"O": 0.96, "Si": 0.0, "Hf": 0.04, "Mg": 0.0, "U": 0.0}, "lowest_empty_state_shares": {"O": 0.09, "Si": 0.0, "Hf": 0.0, "Mg": 0.0, "U": 0.91}, "threshold_shift_V": -1.268, "largest_force_left_eV_per_angstrom": 0.109, "dopants": {"Mg": {"effective_coordination_number": 4.35, "oxygen_bond_angstrom": 2.025, "share_of_its_oxygens_on_Si": 0.24, "share_of_its_oxygens_on_Hf": 0.71}, "U": {"effective_coordination_number": 4.7, "oxygen_bond_angstrom": 2.031, "share_of_its_oxygens_on_Si": 0.29, "share_of_its_oxygens_on_Hf": 0.57}}, "Si_O_Si_bridges": 44, "oxygens_on_one_Si": 8, "O_O_bonds": 0}, "structure_from_the_learned_potentials": {"cell_angstrom": [10.5, 10.5, 29.0], "elements": "O O O O O O Si O Si Si Si O O O O O Si Si Si O O O O O O Si Si Si O O O Si O O O O Si O O O O Si O O O O Si Si O O Si Si O O Si O O O O O Si Si Si Si O O O Si O O O Si O O Hf O O Hf Hf Hf O O O Hf O O O O Hf O O O Hf O O Hf O O O O Hf O Hf O O Hf O O O O O O Hf Hf Hf O Hf Hf O O O Hf Hf O Hf O O O Hf O Hf O O O O O O O O Hf Hf O O Hf Mg O O O O Mg Mg O U O O O O O U U O U Mg O O O O O", "tags": "010001100100101110101101100111011110100001101111011100001100000110101010222211121121122122122121222111221222211122111111122211121211212121222211111111111111111111111111", "positions_angstrom": [[2.609, 7.785, 8.11], [5.205, 8.163, 11.164], [5.663, 5.964, 8.327], [4.306, 8.141, 6.161], [8.296, 1.01, 5.998], [8.15, 5.826, 13.914], [10.08, 10.263, 12.219], [8.242, 5.737, 7.322], [5.286, 4.387, 8.26], [8.647, 3.462, 11.219], [10.488, 8.053, 6.275], [6.395, 3.799, 7.251], [3.514, 5.259, 11.535], [2.153, 3.563, 5.541], [5.269, 3.708, 9.705], [1.439, 9.943, 8.958], [1.908, 4.993, 11.542], [8.825, 5.439, 5.835], [1.306, 8.34, 8.835], [3.838, 4.085, 7.598], [5.233, 1.074, 10.188], [9.539, 3.408, 9.854], [0.274, 1.742, 5.831], [7.256, 2.656, 10.968], [7.542, 7.658, 12.072], [6.728, 1.001, 6.328], [0.624, 3.317, 6.076], [4.409, 8.42, 12.585], [7.465, 7.083, 9.663], [9.97, 0.069, 10.61], [6.477, 1.127, 7.956], [5.899, 0.109, 9.097], [8.44, 3.409, 16.092], [6.94, 9.627, 9.948], [4.792, 2.646, 12.115], [6.797, 8.0, 7.346], [0.546, 3.467, 9.242], [1.538, 8.068, 5.758], [9.853, 0.628, 8.026], [2.889, 5.972, 6.086], [6.051, 10.086, 5.904], [1.418, 7.897, 11.886], [1.113, 1.964, 9.527], [4.785, 4.361, 5.182], [1.575, 3.694, 12.446], [1.381, 4.632, 10.043], [5.647, 2.547, 10.758], [0.327, 0.558, 9.317], [9.567, 6.902, 5.537], [5.916, 10.054, 17.792], [6.763, 8.166, 10.648], [7.586, 5.961, 12.441], [9.976, 4.324, 5.506], [4.895, 9.647, 8.226], [7.15, 6.618, 8.139], [6.222, 2.207, 5.344], [9.285, 2.8, 12.554], [1.227, 7.737, 10.3], [7.487, 4.775, 5.072], [0.604, 3.731, 7.63], [3.409, 4.463, 6.064], [5.507, 8.925, 6.908], [6.265, 3.812, 5.63], [4.537, 5.506, 12.762], [1.301, 6.318, 12.325], [0.049, 7.833, 7.927], [6.051, 5.449, 12.218], [2.859, 7.511, 6.526], [8.446, 5.077, 11.41], [9.984, 9.557, 5.926], [0.756, 0.76, 12.742], [9.77, 0.587, 6.419], [8.935, 3.577, 21.914], [1.942, 8.828, 21.92], [7.186, 10.242, 22.399], [3.686, 1.182, 23.928], [2.196, 10.054, 17.566], [2.879, 1.478, 17.647], [2.042, 5.659, 18.987], [5.437, 2.329, 23.502], [6.568, 0.892, 15.235], [9.222, 10.118, 17.768], [3.691, 8.873, 23.879], [0.166, 6.138, 15.58], [3.622, 5.2, 20.21], [1.938, 6.106, 22.111], [7.188, 6.433, 23.923], [8.636, 7.57, 18.774], [7.187, 4.992, 22.398], [1.938, 3.578, 21.916], [0.736, 5.409, 17.3], [5.44, 3.575, 21.915], [3.687, 10.241, 22.402], [7.126, 5.276, 20.298], [8.937, 8.826, 21.917], [5.427, 9.64, 15.823], [0.189, 6.433, 23.925], [5.436, 0.855, 22.113], [7.188, 1.183, 23.924], [10.222, 2.144, 19.381], [8.779, 8.396, 16.948], [9.094, 4.425, 18.5], [8.936, 2.33, 23.499], [3.689, 3.624, 23.873], [1.878, 7.658, 18.68], [1.94, 7.577, 23.503], [1.938, 0.856, 22.112], [0.187, 1.184, 23.926], [3.689, 6.431, 23.924], [4.026, 8.226, 16.108], [4.268, 0.795, 16.182], [8.769, 6.284, 16.375], [0.187, 10.243, 22.402], [3.688, 4.992, 22.397], [8.906, 0.557, 19.422], [0.278, 4.246, 14.85], [5.376, 5.467, 19.21], [3.932, 6.246, 15.741], [7.742, 1.84, 18.38], [0.042, 8.158, 16.07], [0.129, 10.121, 20.276], [5.438, 7.578, 23.499], [1.938, 2.329, 23.501], [0.187, 8.874, 23.877], [5.604, 9.212, 19.658], [7.236, 10.195, 20.275], [2.06, 6.713, 15.311], [8.937, 0.853, 22.111], [1.901, 9.547, 19.534], [5.436, 8.827, 21.914], [6.107, 1.713, 17.324], [7.322, 8.788, 15.569], [5.438, 6.104, 22.109], [3.01, 2.18, 14.347], [7.185, 8.875, 23.874], [5.566, 7.372, 19.088], [7.188, 3.626, 23.875], [4.209, 4.706, 14.134], [0.184, 3.625, 23.872], [0.187, 4.993, 22.398], [8.938, 7.578, 23.502], [8.938, 6.105, 22.111], [0.325, 5.489, 20.244], [8.921, 5.986, 19.804], [8.098, 1.609, 14.05], [6.522, 4.78, 17.74], [1.192, 2.237, 16.651], [3.741, 5.617, 17.607], [6.686, 3.096, 13.88], [1.983, 8.38, 16.65], [7.433, 9.016, 13.625], [5.302, 9.382, 13.552], [10.362, 3.299, 17.636], [2.326, 1.074, 19.465], [4.347, 7.003, 13.4], [5.988, 6.293, 15.572], [8.646, 10.39, 12.969], [2.825, 8.665, 12.256], [4.9, 2.46, 14.245], [7.24, 4.866, 15.825], [5.448, 3.277, 16.065], [0.649, 2.524, 13.833], [1.463, 2.488, 20.336], [1.752, 3.596, 18.718], [0.165, 8.737, 12.471], [3.8, 9.714, 20.233], [9.906, 1.577, 14.885], [4.596, 2.211, 18.418]]}, "structure_after_r2SCAN": {"cell_angstrom": [10.5, 10.5, 29.0], "elements": "O O O O O O Si O Si Si Si O O O O O Si Si Si O O O O O O Si Si Si O O O Si O O O O Si O O O O Si O O O O Si Si O O Si Si O O Si O O O O O Si Si Si Si O O O Si O O O Si O O Hf O O Hf Hf Hf O O O Hf O O O O Hf O O O Hf O O Hf O O O O Hf O Hf O O Hf O O O O O O Hf Hf Hf O Hf Hf O O O Hf Hf O Hf O O O Hf O Hf O O O O O O O O Hf Hf O O Hf Mg O O O O Mg Mg O U O O O O O U U O U Mg O O O O O", "tags": "010001100100101110101101100111011110100001101111011100001100000110101010222211121121122122122121222111221222211122111111122211121211212121222211111111111111111111111111", "positions_angstrom": [[2.609, 7.785, 8.11], [5.234, 8.175, 11.068], [5.663, 5.964, 8.327], [4.306, 8.141, 6.161], [8.296, 1.01, 5.998], [8.358, 5.92, 13.792], [10.149, 10.295, 12.217], [8.242, 5.737, 7.322], [5.286, 4.387, 8.26], [8.674, 3.466, 11.194], [10.488, 8.053, 6.275], [6.395, 3.799, 7.251], [3.566, 5.274, 11.451], [2.153, 3.563, 5.541], [5.308, 3.698, 9.694], [1.465, 9.956, 8.895], [1.956, 5.015, 11.505], [8.825, 5.439, 5.835], [1.306, 8.356, 8.819], [3.838, 4.085, 7.598], [5.254, 1.06, 10.191], [9.567, 3.372, 9.835], [0.274, 1.742, 5.831], [7.289, 2.632, 10.965], [7.59, 7.71, 12.012], [6.728, 1.001, 6.328], [0.624, 3.317, 6.076], [4.44, 8.471, 12.484], [7.498, 7.086, 9.641], [10.051, 0.079, 10.607], [6.477, 1.127, 7.956], [5.909, 0.106, 9.089], [8.4, 3.418, 16.031], [6.99, 9.645, 9.901], [4.813, 2.657, 12.088], [6.797, 8.0, 7.346], [0.574, 3.466, 9.238], [1.538, 8.068, 5.758], [9.853, 0.628, 8.026], [2.889, 5.972, 6.086], [6.051, 10.086, 5.904], [1.454, 7.933, 11.855], [1.164, 1.968, 9.495], [4.785, 4.361, 5.182], [1.587, 3.737, 12.417], [1.397, 4.65, 10.016], [5.682, 2.535, 10.742], [0.364, 0.57, 9.292], [9.567, 6.902, 5.537], [5.964, 10.174, 17.658], [6.802, 8.19, 10.6], [7.669, 6.014, 12.367], [9.976, 4.324, 5.506], [4.895, 9.647, 8.226], [7.15, 6.618, 8.139], [6.222, 2.207, 5.344], [9.332, 2.838, 12.536], [1.188, 7.771, 10.285], [7.487, 4.775, 5.072], [0.604, 3.731, 7.63], [3.409, 4.463, 6.064], [5.507, 8.925, 6.908], [6.265, 3.812, 5.63], [4.58, 5.554, 12.682], [1.371, 6.351, 12.29], [0.049, 7.833, 7.927], [6.117, 5.523, 12.207], [2.859, 7.511, 6.526], [8.453, 5.082, 11.313], [9.984, 9.557, 5.926], [0.824, 0.796, 12.752], [9.77, 0.587, 6.419], [9.03, 3.708, 21.748], [2.037, 8.959, 21.754], [7.28, 10.372, 22.233], [3.78, 1.313, 23.762], [2.287, 10.177, 17.387], [2.933, 1.613, 17.497], [2.137, 5.779, 18.826], [5.532, 2.46, 23.336], [6.62, 0.987, 15.095], [9.224, 10.236, 17.624], [3.786, 9.004, 23.713], [0.183, 6.252, 15.387], [3.693, 5.332, 20.051], [2.034, 6.237, 21.945], [7.283, 6.563, 23.757], [8.749, 7.669, 18.645], [7.282, 5.122, 22.231], [2.033, 3.709, 21.75], [0.776, 5.506, 17.129], [5.535, 3.706, 21.749], [3.782, 10.372, 22.236], [7.225, 5.408, 20.13], [9.032, 8.957, 21.751], [5.47, 9.736, 15.726], [0.284, 6.563, 23.759], [5.531, 0.985, 21.947], [7.283, 1.314, 23.757], [10.318, 2.279, 19.157], [8.835, 8.495, 16.83], [9.16, 4.539, 18.351], [9.031, 2.46, 23.332], [3.784, 3.754, 23.707], [1.944, 7.775, 18.506], [2.034, 7.708, 23.337], [2.033, 0.986, 21.946], [0.282, 1.314, 23.76], [3.784, 6.561, 23.758], [4.088, 8.309, 15.965], [4.329, 0.923, 15.994], [8.815, 6.351, 16.256], [0.282, 10.374, 22.235], [3.783, 5.122, 22.231], [8.98, 0.663, 19.306], [0.228, 4.287, 14.81], [5.467, 5.588, 19.11], [3.976, 6.344, 15.611], [7.769, 1.974, 18.376], [0.079, 8.254, 15.925], [0.219, 10.259, 20.1], [5.533, 7.709, 23.333], [2.033, 2.46, 23.335], [0.282, 9.005, 23.71], [5.677, 9.317, 19.551], [7.33, 10.274, 20.116], [2.1, 6.778, 15.176], [9.032, 0.984, 21.945], [1.99, 9.67, 19.376], [5.531, 8.957, 21.748], [6.212, 1.796, 17.251], [7.343, 8.863, 15.477], [5.533, 6.234, 21.942], [3.008, 2.293, 14.284], [7.28, 9.005, 23.707], [5.639, 7.49, 18.939], [7.282, 3.756, 23.709], [4.217, 4.744, 14.033], [0.28, 3.756, 23.706], [0.282, 5.124, 22.232], [9.033, 7.709, 23.336], [9.033, 6.236, 21.945], [0.432, 5.57, 20.062], [9.027, 6.097, 19.678], [8.144, 1.719, 13.94], [6.56, 4.934, 17.577], [1.262, 2.38, 16.442], [3.805, 5.724, 17.463], [6.733, 3.243, 13.809], [2.031, 8.484, 16.513], [7.462, 9.087, 13.546], [5.341, 9.442, 13.427], [10.45, 3.459, 17.481], [2.373, 1.185, 19.293], [4.346, 7.056, 13.293], [6.048, 6.323, 15.318], [8.704, 10.443, 12.928], [2.86, 8.73, 12.151], [4.936, 2.521, 14.211], [7.298, 4.927, 15.682], [5.46, 3.375, 15.983], [0.726, 2.554, 13.852], [1.568, 2.612, 20.188], [1.868, 3.694, 18.52], [0.222, 8.767, 12.492], [3.878, 9.851, 20.065], [9.931, 1.616, 14.836], [4.673, 2.268, 18.293]]}, "run_times": ["melt and quench of 2 cells with the learned potential PET-MAD, 64 runs (168 atoms): 2,465 to 4,937 s each on 4 vCPUs (AMD EPYC, Intel Xeon).", "r²SCAN relaxation, 128 runs (168 atoms): 427 to 2,432 s each on 16 vCPUs (AMD EPYC, Intel Xeon).", "HSE06 single point, 4 runs (168 atoms): 837 to 1,033 s each on 16 vCPUs (AMD EPYC)."]}